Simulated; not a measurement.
{"title": "Pd dissolved in PtAl₂", "series": ["Guests in PtAl₂, on the Al site", "Guests in PtAl₂, on the Pt site", "Pd in intermetallic compounds, on a host atom's site"], "method": "Plane-wave PAW DFT in our DFT code, in a neutral periodic cell of the ideal crystal, of fixed size, at 0 K, with no zero-point energy or spin–orbit coupling. The learned potential PET-OMat-S 1.0 proposed starting structures, and gives none of the values. r²SCAN relaxed them with quicker settings: a 2×2×2 k-mesh, a smearing of 0.2 eV, coarser grids, larger cores for a host's late metals, and plane waves that fade out around 390 eV. r²SCAN's energies are single points at those structures, on a 6×6×6 mesh (interpolated from a coarser one) with that cutoff at 570 eV and a search for lower electronic and magnetic states, and are extrapolated from a smearing of 0.1 eV to none. PBEsol, RPBE and optB86b-vdW gave single points on the coarse mesh, with spin only where r²SCAN has moments and with those structures stretched to each one's own lattice, and take r²SCAN's correction for the mesh.", "definitions": "A solution energy is that of putting one guest atom in the crystal, and is positive where that costs energy. The guest comes from face-centred cubic Pd. A removed host atom goes to a reservoir at either of two limits. Each is where the host meets that pure element (face-centred cubic Pt; face-centred cubic Al) or, if that comes first, where the other element's vacancies cost nothing. Each method has its own limits, which are named as in r²SCAN. These are outer bounds, which ignore antisites, the host's other compounds and any that the guest would form. A relaxation volume is by how much the defect would swell a free crystal, from the cell's pressure. The strain energy is roughly what that swelling would take off the solution energy, and hasn't been taken off. A route's highest saddle includes the making of any vacancy, and so is its activation energy in equilibrium, along its easiest direction. Routes and sites that aren't listed aren't compared, and may be lower.", "known_errors": "These solution energies haven't been checked against measurements. In compounds, activation energies were on average 51% off the measured ones, and 9 of 10 were too high. That misses our mark for the values. In tests, a final mesh 1.6 times as dense moved 9 solution energies by 0.03 eV on average (0.9% of their size, and 0.06 eV at most). Cells of twice the size moved 15 solution energies by 0.05 eV on average (1.4% of their size, and 0.19 eV at most). VASP in our DFT code's place moved 9 solution energies by 0.01 eV on average (0.3% of their size, and 0.03 eV at most).", "doubts": ["Some of these results are doubtful; see the notes after them."], "host": {"name": "PtAl₂", "structure": "fluorite", "space_group": "Fm-3m (225)", "r²SCAN lattice constants, Å": [5.906, 5.906, 5.906], "r²SCAN bulk modulus, GPa": 141, "supercell": "96 sites, at least 11.81 Å from their images", "formation energy, eV per atom": {"r²SCAN": -0.97, "PBEsol": -0.87, "RPBE": -0.88, "optB86b-vdW": -0.88}, "r²SCAN mean Bader charges, e": {"Pt": -4.03, "Al": 2.02}, "r²SCAN chemical potentials, in eV from the pure elements'": {"Pt-rich": {"Pt": 0.0, "Al": -1.45}, "Al-rich": {"Pt": -2.9, "Al": 0.0}}}, "sites": {"on the Pt site": {"solution energy, eV": {"against pure Pt": {"r²SCAN": 1.0, "PBEsol": 0.77, "RPBE": 0.86, "optB86b-vdW": 0.83}, "Pt-rich": {"r²SCAN": 1.0, "PBEsol": 0.77, "RPBE": 0.86, "optB86b-vdW": 0.83}, "Al-rich": {"r²SCAN": -1.9, "PBEsol": -1.83, "RPBE": -1.78, "optB86b-vdW": -1.83}}, "agreement": "r²SCAN, PBEsol, RPBE and optB86b-vdW put its value against pure Pt from 0.77 to 1.00 eV, a spread of 23% of r²SCAN's value.", "in r²SCAN": {"guest's nearest atoms' distances, Å": {"Al": [2.56, 2.56, 2.57, 2.57, 2.57, 2.57, 2.57, 2.57]}, "guest's Bader charge, e": -3.37, "guest's Bader volume, Å³": 34.1, "guest's moment, μB": 0.0, "relaxation volume, Å³": 0.0, "those distances in the perfect crystal, Å": {"Al": [2.56, 2.56, 2.56, 2.56, 2.56, 2.56, 2.56, 2.56]}, "guest's distance from the site, Å": 0.0, "largest move of a host atom, Å": 0.01, "strain energy of the fixed cell, eV": 0.0, "atoms around the guest (x y z from it, Å)": "Al 1.48 1.48 1.48; Al -1.48 1.48 1.48; Al 1.48 1.48 -1.48; Al -1.48 1.48 -1.48; Al -1.48 -1.48 1.48; Al 1.48 -1.48 1.48; Al 1.48 -1.48 -1.48; Al -1.48 -1.48 -1.48"}}, "on the Al site": {"solution energy, eV": {"against pure Al": {"r²SCAN": 1.07, "PBEsol": 1.0, "RPBE": 0.88, "optB86b-vdW": 1.0}, "Pt-rich": {"r²SCAN": -0.38, "PBEsol": -0.3, "RPBE": -0.44, "optB86b-vdW": -0.33}, "Al-rich": {"r²SCAN": 1.07, "PBEsol": 1.0, "RPBE": 0.88, "optB86b-vdW": 1.0}}, "agreement": "r²SCAN, PBEsol, RPBE and optB86b-vdW put its value against pure Al from 0.88 to 1.07 eV, a spread of 18% of r²SCAN's value.", "in r²SCAN": {"guest's nearest atoms' distances, Å": {"Pt": [2.65, 2.65, 2.65, 2.65], "Al": [2.91, 2.91, 2.91, 2.91, 2.91, 2.91]}, "guest's Bader charge, e": -0.37, "guest's Bader volume, Å³": 19.6, "guest's moment, μB": 0.0, "relaxation volume, Å³": 0.6, "those distances in the perfect crystal, Å": {"Pt": [2.56, 2.56, 2.56, 2.56], "Al": [2.95, 2.95, 2.95, 2.95, 2.95, 2.95]}, "guest's distance from the site, Å": 0.0, "largest move of a host atom, Å": 0.09, "strain energy of the fixed cell, eV": 0.0, "atoms around the guest (x y z from it, Å)": "Pt -1.53 1.53 -1.53; Pt 1.53 -1.53 -1.53; Pt -1.53 -1.53 1.53; Pt 1.53 1.53 1.53; Al 0.00 0.00 -2.91; Al -2.91 0.00 0.00; Al 0.00 2.91 0.00; Al 0.00 -2.91 0.00; Al 2.91 0.00 0.00; Al 0.00 0.00 2.91"}}}, "compared": {"Pt-rich": {"lowest of these sites": {"r²SCAN": "Al site", "PBEsol": "Al site", "RPBE": "Al site", "optB86b-vdW": "Al site"}, "each route's highest saddle over the guest on its lowest site, eV": {"by Al vacancies": {"PBEsol": 2.13, "RPBE": 1.56, "optB86b-vdW": 1.86}}}, "Al-rich": {"lowest of these sites": {"r²SCAN": "Pt site", "PBEsol": "Pt site", "RPBE": "Pt site", "optB86b-vdW": "Pt site"}, "each route's highest saddle over the guest on its lowest site, eV": {"by Al vacancies": {"r²SCAN": 6.33, "PBEsol": 6.25, "RPBE": 5.54, "optB86b-vdW": 6.01}}}}, "notes_on_the_results": {"doubts": ["The route by Al vacancies has doubts, which its own record lists."]}, "run_times": ["r²SCAN relaxation of the perfect supercell, in our DFT code (96 atoms): 54 s on 16 vCPUs (Intel Xeon).", "r²SCAN single points at the full cutoff, on the fine mesh with a search for lower electronic states, and on the coarse mesh, in our DFT code, 3 runs (96 atoms): 28 to 34 s each on one H100.", "single points in PBEsol, RPBE, optB86b-vdW, in our DFT code, 3 runs (96 atoms): 9 to 12 s each on one H100.", "relaxations of a reference crystal or molecule in each functional, in our DFT code, 8 runs (1 to 3 atoms): 6 to 15 s each on 8 vCPUs (AMD EPYC, Intel Xeon 6975P-C).", "a search for single sites' forms with the learned potential PET-OMat-S 1.0, which only proposes structures, 2 runs (96 atoms): 62 to 69 s each on 4 vCPUs (AMD EPYC).", "r²SCAN relaxations of one site, in our DFT code, 2 runs (96 atoms): 33 to 77 s each on 8 vCPUs (AMD EPYC 9755)."]}